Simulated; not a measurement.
{"formula": "Ag2AuZnGa", "space_group": "P2_1/m", "property": "Bader charges", "method": {"name": "r²SCAN, with Bader's analysis of the density", "program": "our DFT code", "known_error": "In our tests on over 100 crystals, our DFT code's and VASP's mean charges of an element differed by 0.01 e in the median, and by about 0.3 e at most, in perchlorates, where our DFT code's match a calculation with all the electrons."}, "notes": ["A Bader charge is not an oxidation state: in a salt it's usually smaller, and in an alloy it also counts how the atoms share the space.", "Our own script averages the atoms' charges, and gives any maximum of the density on a bond between two like atoms of a non-metal or metalloid to those atoms.", "Electrons between the atoms, as in an electride, count as an atom's unless the density has a maximum there.", "The values leave out spin–orbit coupling."], "structure": {"cell": {"a": 4.965, "b": 4.601, "c": 7.563, "beta": 108.24}, "sites": [["Ag", "2e", 0.1688, 0.25, 0.496], ["Ag", "2e", 0.7455, 0.25, 0.6993], ["Au", "2e", 0.3384, 0.25, 0.9017], ["Zn", "2e", 0.575, 0.25, 0.3001], ["Ga", "2e", 0.9642, 0.25, 0.107]], "relaxed_in": "r²SCAN", "starting_structure": "a calculated one from the Alexandria database"}, "values": {"mean_charges_e": {"Ag": -0.08, "Au": -0.6, "Zn": 0.39, "Ga": 0.37}, "mean_basin_volumes_Å3": {"Ag": 17.1, "Au": 20.4, "Zn": 13.1, "Ga": 14.4}}, "ground_state": {"method": "r²SCAN", "program": "our DFT code", "energy_above_hull_meV_per_atom": 72, "magnetic_order": "none"}, "run_times": {"this_property": ["Our DFT code, r²SCAN single point with Bader charges (10 atoms, 560 k-points): 12 s on 16 vCPUs (AMD EPYC)."]}}